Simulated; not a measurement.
{"formula": "Ag2PtCl2F4", "space_group": "C2/m", "property": "refractive index and optical absorption", "method": {"name": "r²SCAN by independent particles, moved to HSE06's gap, without excitons, local fields, phonons or spin–orbit coupling", "program": "dft", "known_error": "In our tests on 54 crystals with direct gaps over 1.2 eV, it missed the refractive index measured below the gap by 3% on average, while Abbe numbers were about a quarter too high, and absorption near the edge was often only half the measured."}, "notes": ["If p, d or f levels of Pt form a band edge, spin–orbit coupling mixes them, which can brighten a weak or forbidden transition, though not one that parity forbids, and can shrink the spread between polarisations.", "If this gap lies between the filled and the empty d levels of Pt, excitations within that shell can absorb light far below it.", "The onsets share the error of HSE06's gap. We have no test on such crystals, and in our tests on nine compounds of Pd, Pt or Ir without moments, none an oxide, fluoride or chloride, HSE06 missed the measured gap by 0.3 eV on average, either way.", "Coordinates of k are in the reciprocal axes of the conventional cell.", "The remaining notes are on the crystal's structure and ground state.", "r²SCAN puts Cu's and Ag's filled d levels too high, so such a compound's gap is typically 1 to 2 eV too narrow, and can close."], "caution": "Some of these results are doubtful; see the notes after them.", "values": {"refractive_index_at_long_wavelengths": 2.06, "electronic_permittivity": 4.24, "refractive_index_at_589_nm": 2.16, "refractive_index_at_589_nm_by_polarisation": {"along b": 2.09, "at 29° from c": 2.11, "at 20° from a": 2.27}, "birefringence_at_long_wavelengths": 0.154, "birefringence_at_589_nm": 0.187, "abbe_number": null, "onset_of_direct_absorption_at_1_per_μm_eV": 2.96, "onset_above_band_gap_eV": 0.45, "onset_of_direct_absorption_at_10_per_μm_eV": 3.52, "direct_absorption_at_589_nm_per_μm": 0, "efficiency_of_an_ideal_solar_cell_0.5_μm_thick_by_direct_absorption_percent": 4.3}, "structure": {"cell": {"a": 10.84, "b": 5.651, "c": 4.752, "beta": 99.22}, "sites": [["Ag", "4i", 0.3608, 0, 0.3004], ["Pt", "2a", 0, 0, 0], ["Cl", "4i", 0.1875, 0, 0.8269], ["F", "8j", 0.061, 0.2576, 0.2613]], "relaxed_in": "r²SCAN", "starting_structure": "a calculated one from the Alexandria database"}, "ground_state": {"method": "r²SCAN", "program": "dft", "energy_above_hull_meV_per_atom": 22, "magnetic_order": "none"}, "notes_on_the_results": {"notes": ["Every transition is moved up by 1.15 eV, which makes the least direct gap 2.89 eV, as in HSE06. The band gap in HSE06 is 2.51 eV, and without phonons nothing is absorbed between the two.", "The transition across r²SCAN's least direct gap, at a point near k = (1, 0.2, 0), is weak: its Kane energy 2|p|²/m is 0.06 eV, as a mean over polarisations. No transition at that point up to 3.0 eV higher has a mean Kane energy of 1 eV.", "Some polarisation reaches 1 per μm at 2.90 eV, and at 3.04 eV all of them do, a spread of 0.14 eV. The first polarisation lies along c and the last along b, 90° apart.", "Up to 10 eV, the mean ε₂, smoothed by 0.1 eV, has peaks of 4.0 at 4.4 eV, 4.0 at 6.0 eV, 3.7 at 7.4 eV and 3.4 at 8.7 eV.", "The mean index rises by 0.0940 from 656 to 486 nm, for an Abbe number of 12.3, which doesn't count, since with phonons the crystal would absorb some of that light across its indirect gap.", "Sunlight (AM1.5G) offers 6.1 mA/cm² above the band gap of 2.51 eV, of which a film 500 nm thick on a mirror, with no reflection at its front, absorbs 2.2 by direct transitions. With only the radiative loss of a perfect absorber with that gap, a film's efficiency would be 4.3%. With so indirect a gap a real film also absorbs with a phonon's help, as silicon does, and could be far more efficient.", "Spin–orbit coupling, which is left out, widens the band gap by 0.05 eV, but hardly changes the least direct one."]}, "run_times": {"this_property": ["HSE06 single point with band energies (9 atoms, 135 k-points, bands at 7 k-points): 38 s on 16 vCPUs (Intel Xeon).", "r²SCAN single point with independent-particle optics (9 atoms, 120 k-points, 60-point k-mesh for the optics, 85 bands, k·p interpolation between the k-points): 38 s on 4 vCPUs (Intel Xeon).", "r²SCAN single point with independent-particle optics (9 atoms, 120 k-points, 1 k-point for the optics, 19 empty bands): 14 s on 4 vCPUs (Intel Xeon).", "Together these used 14 vCPU-minutes."]}}